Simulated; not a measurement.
{"formula": "C13H16N4O2", "space_group": "P-1", "property": "band gap", "method": {"name": "HSE06, without phonons or spin–orbit coupling, but for the values that name the coupling", "program": "dft", "known_error": ""}, "notes": ["Coordinates of k are in the reciprocal axes of the conventional cell."], "structure": {"cell": {"a": 7.006, "b": 7.089, "c": 12.606, "alpha": 79.77, "beta": 80.28, "gamma": 85.14}, "sites": [["C", "2i", 0.0017, 0.1939, 0.3229], ["C", "2i", 0.0045, 0.6701, 0.3778], ["C", "2i", 0.0164, 0.2104, 0.8137], ["C", "2i", 0.0933, 0.6987, 0.2683], ["C", "2i", 0.1039, 0.2302, 0.2173], ["C", "2i", 0.1669, 0.6095, 0.8423], ["C", "2i", 0.1871, 0.2729, 0.5916], ["C", "2i", 0.1914, 0.7401, 0.6604], ["C", "2i", 0.2128, 0.1552, 0.7811], ["C", "2i", 0.2956, 0.1867, 0.6728], ["C", "2i", 0.2933, 0.6248, 0.2386], ["C", "2i", 0.3101, 0.1597, 0.1896], ["C", "2i", 0.3171, 0.7768, 0.5516], ["H", "2i", 0.0312, 0.1552, 0.9763], ["H", "2i", 0.0689, 0.1143, 0.3897], ["H", "2i", 0.0908, 0.5994, 0.4383], ["H", "2i", 0.1919, 0.758, 0.0575], ["H", "2i", 0.1684, 0.4598, 0.9965], ["H", "2i", 0.2526, 0.2989, 0.5064], ["H", "2i", 0.2401, 0.8668, 0.4912], ["H", "2i", 0.2986, 0.0895, 0.8435], ["H", "2i", 0.3165, 0.0384, 0.1458], ["H", "2i", 0.3669, 0.6417, 0.5227], ["H", "2i", 0.377, 0.1132, 0.2626], ["H", "2i", 0.3856, 0.4473, 0.9046], ["H", "2i", 0.3943, 0.272, 0.1359], ["H", "2i", 0.4478, 0.1455, 0.6507], ["H", "2i", 0.446, 0.8476, 0.5586], ["H", "2i", 0.5094, 0.4632, 0.2887], ["O", "2i", 0.3724, 0.5168, 0.3184], ["O", "2i", 0.3828, 0.6581, 0.1444], ["N", "2i", 0.0204, 0.328, 0.1349], ["N", "2i", 0.0607, 0.8239, 0.0788], ["N", "2i", 0.2523, 0.5128, 0.9246], ["N", "2i", 0.276, 0.6409, 0.7422]], "relaxed_in": "r²SCAN+rVV10", "starting_structure": "a measured one from the Crystallography Open Database"}, "values": {"band_gap_eV": 3.61, "gap_type": "indirect, but nearly direct", "valence_top_at": "zone-boundary point k = (0.5, 0.5, 0)", "conduction_bottom_at": "zone-boundary point k = (0, 0.5, 0)", "least_direct_gap_eV": 3.63, "least_direct_gap_at": "zone-boundary point k = (0, 0.5, 0)", "band_gap_with_spin_orbit_eV": 3.61}, "ground_state": {"method": "r²SCAN+rVV10", "program": "dft", "energy_above_hull_meV_per_atom": 127, "band_gap_eV": 2.85, "magnetic_order": "none"}, "notes_on_the_results": {"notes": ["Spin–orbit coupling doesn't change the gap in r²SCAN on this structure, and so is taken not to change HSE06's.", "The remaining notes are on the crystal's structure and ground state.", "Its volume ends 9% smaller than in the measured structure from which it began. The calculation leaves out thermal and zero-point expansion."]}, "run_times": {"this_property": ["HSE06 single point with band energies (70 atoms, 18 k-points, bands at 6 k-points): 34 s on 32 vCPUs (AMD EPYC).", "r²SCAN single point, 2 runs (70 atoms): 9 s (18 k-points) and 22 s (90 k-points) on 16 vCPUs (AMD EPYC).", "r²SCAN single point with band energies, 2 runs (70 atoms, 18 k-points): 15 s (bands at 29 k-points) and 23 s (bands at 104 k-points) on 16 vCPUs (AMD EPYC).", "r²SCAN+SOC single point with band energies (70 atoms, 18 k-points, with a search for the band edges over many further k-points): 31 s on 16 vCPUs (AMD EPYC).", "Together these used 45 vCPU-minutes.", "Of these, the runs added for a study of the band edges with spin–orbit coupling (methods run: r²SCAN, r²SCAN+SOC) used 27 vCPU-minutes.", "A calculation may also rest on runs that weren't added for it."]}}